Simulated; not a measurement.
{"formula": "InGeTaS5", "space_group": "P-1", "property": "spin–orbit splittings at the band edges", "method": {"name": "r²SCAN with spin–orbit coupling", "program": "dft", "known_error": "In our tests on 11 semiconductors with no atom heavier than tellurium, r²SCAN's split-off energies were typically 5% under the measured ones (in Carrier and Wei, arXiv:cond-mat/0403409), while its gaps are usually too narrow, and its spin splittings have had only one test against measurement (Sakano et al., arXiv:1205.3005)."}, "notes": ["The bands, and so the gap, were made self-consistent with spin–orbit coupling, with no atom moved.", "The crystal has an inversion, which with time reversal keeps every level twofold, so no band's spins are split.", "Coordinates of k are in the reciprocal axes of the conventional cell."], "caution": "The crystal's structure or ground state is in some doubt; see the notes after the results.", "structure": {"cell": {"a": 6.913, "b": 6.981, "c": 8.851, "alpha": 79.92, "beta": 73.06, "gamma": 76.56}, "sites": [["In", "2i", -0.0186, 0.4563, 0.2108], ["Ge", "2i", 0.2065, 0.9798, 0.8817], ["Ta", "2i", 0.4765, 0.7614, 0.4977], ["S", "2i", 0.1146, 0.9399, 0.1496], ["S", "2i", 0.2485, 0.0635, 0.4978], ["S", "2i", 0.2588, 0.5596, 0.4692], ["S", "2i", 0.3797, 0.2238, 0.7979], ["S", "2i", 0.3863, 0.6973, 0.7942]], "relaxed_in": "r²SCAN", "starting_structure": "a calculated one from the Open Quantum Materials Database"}, "values": {"r²SCAN_gap_without_the_coupling_eV": 0.44, "r²SCAN_gap_with_the_coupling_eV": 0.44, "valence_top_at": "near k = (0.46, 0.48, 0.58)", "conduction_bottom_at": "Γ", "valence_spin_splitting_meV": 0, "valence_spin_splitting_coefficient_α_eV_Å": 0, "conduction_spin_splitting_meV": 0, "conduction_spin_splitting_coefficient_α_eV_Å": 0}, "ground_state": {"method": "r²SCAN", "program": "dft", "energy_above_hull_meV_per_atom": 97, "magnetic_order": "none"}, "notes_on_the_results": {"notes": ["Without the coupling, neither edge is a threefold level that lies clear of the other bands, so no split-off energy is given.", "The remaining notes are on the crystal's structure and ground state.", "The crystal's relaxation moved far from the starting structure.", "In r²SCAN, a gap as narrow as this crystal's is often half the real one, or less."]}, "run_times": {"this_property": ["r²SCAN+SOC single point with band energies (16 atoms, 48 k-points, with a search for the band edges over many further k-points): 26 s on 16 vCPUs (AMD EPYC)."]}}